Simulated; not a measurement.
{"formula": "NaLiPdF5", "space_group": "C2/c", "property": "band gap", "method": {"name": "HSE06, without phonons or spin–orbit coupling", "program": "dft", "known_error": "In our one test on a magnet of a 4d or 5d metal HSE06's gap was about 2 eV wider than the measured one, and in 44 magnetic insulators of 3d metals it missed by 0.7 eV on average."}, "notes": ["Whether the gap is direct is judged in the zone of the magnetic cell, which is twice as large as the crystal's primitive cell and folds its bands.", "Excitations within a partly filled d shell can absorb light far below this gap.", "The remaining notes are on the crystal's structure and ground state.", "r²SCAN can choose the wrong magnetic order, or give one to a crystal that really has none."], "structure": {"cell": {"a": 6.685, "b": 8.991, "c": 7.776, "beta": 114.07}, "sites": [["Na", "4e", 0, 0.0903, 0.25], ["Li", "4e", 0, 0.4447, 0.25], ["Pd", "4c", 0.25, 0.25, 0], ["F", "4e", 0, 0.8395, 0.25], ["F", "8f", 0.0182, 0.3075, 0.0788], ["F", "8f", 0.2528, 0.0562, 0.1195]], "relaxed_in": "r²SCAN", "starting_structure": "a calculated one from the Alexandria database"}, "values": {"band_gap_eV": 2.83, "gap_type": "indirect", "least_direct_gap_eV": 2.87, "sizes_of_the_largest_moments_within_atomic_spheres_μB": {"Pd": 0.6}}, "ground_state": {"method": "r²SCAN", "program": "dft", "energy_above_hull_meV_per_atom": 28, "band_gap_eV": 1.07, "magnetic_order": "antiferromagnetic"}, "run_times": {"this_property": ["HSE06 single point with band energies (32 atoms, 3×3×3 k-mesh, bands at 8 k-points, spin-polarised): 2.1 min on 16 vCPUs (Intel Xeon)."]}}